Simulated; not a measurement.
{"conductor": "Rh (fcc)", "space_group": "Fm-3m (225)", "shape": "a free-standing wire along [110]", "atoms_in_the_bare_cut's_repeat": "Rh43", "nominal_diameter_nm_at_r²SCAN's_lattice": 1.67, "series": ["The wires of Rh (fcc) along [110]"], "about": "The ballistic conductance counts the channels that are open along the current, with the atoms at rest. It's the most that this perfect periodic structure could pass, with ideal contacts, and isn't a resistivity: a real line conducts far less once it's longer than a mean free path, and roughness can scatter its surface's states most.", "method": "Plane-wave PAW DFT in VASP, in r²SCAN, PBEsol and RPBE, at 450 eV, with the datasets Rh_pv, about 11 Å of vacuum and no dipole correction. The structure is r²SCAN's, and in PBEsol and RPBE it's scaled evenly to that method's own bulk volume, without being relaxed again. The self-consistent run, which gives the work function, has a Gaussian smearing of 0.06 eV, and k-points that span 60 Å or more. In its fixed potential we took the bands and their slopes at 72 k-points in r²SCAN, on a mesh that is 3 times as fine near the Fermi level. Our own script then continued each level linearly across its cell of that mesh, found the chemical potential at 300 K, and averaged the number of open channels over the electrons' energies. The bulk's values are calculated likewise, along the same direction. The nominal diameter and cross-section are those of a cylinder that holds the conductor's atoms at the bulk's mean volume for an atom. The excess energy is at 0 K, over as much of the bulk crystal as its atoms make. 1 fΩ m² is 10⁻¹⁵ Ω m², and one quantum is 77.5 µS.", "structure_found_by": "Of the round cuts of about this diameter through the crystal, we took the one that breaks the fewest bonds for its girth, by a count of bonds and not by DFT. It keeps r²SCAN's bulk lattice along its axis, in the shortest repeat. PBEsol relaxed all its atoms, both as cut and from a shaken start with no symmetry. The shaken one ended no lower, to within 12 meV, so r²SCAN then relaxed the other. Longer repeats and other packings weren't searched, so it needn't be the lowest form, and a real wire might reconstruct or break up. r²SCAN's relaxation has 0.1 eV of smearing, and k-points that span 40 Å or more. With those it also tried a start with parallel moments and one with mixed signs. The cell is 0.110 eV lower with moments, so it was relaxed again with them, and the other methods start from those. Each method's final run also started from larger moments, whose state is taken, with no further relaxation, if it's over 3 meV lower. Another magnetic order may be lower still.", "tests": "Our sums gave free electrons' exact conductance within 1% in one, two and three dimensions, but they can miscount at a node or a small gap, usually upwards, unless the mesh there is very fine. Several metals' bulk conductances are within about 1% of those that a second code, our DFT code, gave by another method, and CoSi's and CuAl2's within 3%. A finer mesh moved most tested bulks' by at most about 1%. In six wires, of Cu, Ru, Mo, NiAl, CoSi and NbAs, a cutoff of 600 eV, 5 Å more vacuum or denser k-points in the self-consistent run moved r²SCAN's conductance by at most 1.3%, its excess energy by 0.2% and its work function by 0.09 eV (2%). Two other settings matter more. ", "lab_check": "The conductance hasn't been checked against measurements. The work functions missed our check, on 24 clean faces of ten elements, in films of 1.5 nm or more, against Derry, Kern and Worth's recommended values (as arXiv:1902.07811 quotes them). On average r²SCAN's were 0.28 eV (5.9%) off, PBEsol's 0.20 eV (4.2%) and RPBE's 0.41 eV (8.7%), mostly too low, where our mark was 5%. Their changes between faces were 38 to 43% off, against a mark of 35%, though about 89% had the right sign.", "doubts": ["Some of these results are doubtful; see the notes after them."], "results": {"r²SCAN": {"ballistic_conductance_along": {"[110]": {"in_quanta_of_2e2_over_h": 42.4, "per_area_of_the_cross_section_per_fOhm_m2": 1.49, "the_bulk's_per_fOhm_m2": 2.31, "over_the_bulk's": 0.645, "quanta_with_the_chemical_potential_shifted_by_eV": {"-0.2": 43.5, "-0.1": 42.6, "+0.1": 41.0, "+0.2": 40.1}, "percent_in_the_up_spin": 51, "conductivity_over_the_bulk's_if_all_states_had_one_lifetime": 0.385}}, "density_of_states_at_the_chemical_potential_per_eV_and_atom_of_the_conductor": 1.42, "the_bulk's_density_of_states": 1.23, "work_function_eV": 4.88, "excess_energy_eV_per_atom": 0.515, "excess_energy_per_nominal_surface_J_m2": 2.51, "moments_in_the_atoms'_spheres_muB": {"least": -0.79, "most": 0.81, "sum": 0.74}}, "PBEsol": {"lengths_scaled_by": 0.9935, "ballistic_conductance_along": {"[110]": {"in_quanta_of_2e2_over_h": 44.1, "per_area_of_the_cross_section_per_fOhm_m2": 1.57, "the_bulk's_per_fOhm_m2": 2.33, "over_the_bulk's": 0.676, "quanta_with_the_chemical_potential_shifted_by_eV": {"-0.2": 46.6, "-0.1": 44.8, "+0.1": 43.9, "+0.2": 44.9}, "conductivity_over_the_bulk's_if_all_states_had_one_lifetime": 0.391}}, "density_of_states_at_the_chemical_potential_per_eV_and_atom_of_the_conductor": 1.62, "the_bulk's_density_of_states": 1.24, "work_function_eV": 5.05, "excess_energy_eV_per_atom": 0.552, "excess_energy_per_nominal_surface_J_m2": 2.73, "moments_in_the_atoms'_spheres_muB": "none"}, "RPBE": {"lengths_scaled_by": 1.0128, "ballistic_conductance_along": {"[110]": {"in_quanta_of_2e2_over_h": 44.7, "per_area_of_the_cross_section_per_fOhm_m2": 1.54, "the_bulk's_per_fOhm_m2": 2.26, "over_the_bulk's": 0.679, "quanta_with_the_chemical_potential_shifted_by_eV": {"-0.2": 46.6, "-0.1": 45.9, "+0.1": 44.3, "+0.2": 45.0}, "conductivity_over_the_bulk's_if_all_states_had_one_lifetime": 0.397}}, "density_of_states_at_the_chemical_potential_per_eV_and_atom_of_the_conductor": 1.8, "the_bulk's_density_of_states": 1.38, "work_function_eV": 4.75, "excess_energy_eV_per_atom": 0.427, "excess_energy_per_nominal_surface_J_m2": 2.03, "moments_in_the_atoms'_spheres_muB": "none"}}, "agreement_on_the_conductance_per_area": {"[110]": {"range_across_methods_as_percent_of_their_mean": 5, "it_is": "below the bulk's in every method"}}, "inside_the_wire": {"about": "In r²SCAN. The shares of the conductance along [110] weigh each state by its projections on the atoms' spheres, which favour d orbitals.", "a_bond_joins_atoms_of_the_ideal_cut_within_A": 3.23, "percent_of_the_bulk's_bonds_lost": 14, "mean_change_in_a_bond's_length_percent": -0.8, "widest_distance_across_between_nuclei_A": 15.9, "percent_of_atoms_that_lost_a_bond": 47, "percent_of_the_conductance_on_those": 49}, "structure_in_r²SCAN": {"repeat_A": [[2.6902, 0.0, 0.0]], "currents'_directions": {"[110]": [1.0, 0.0, 0.0]}, "atoms_A": [["Rh", 0.0, 6.776, 11.736], ["Rh", 1.345, 9.096, 11.719], ["Rh", 1.345, 4.455, 11.748], ["Rh", 1.345, 7.536, 13.927], ["Rh", 1.345, 6.014, 9.543], ["Rh", 0.0, 5.216, 13.94], ["Rh", 0.0, 8.334, 9.528], ["Rh", 0.0, 9.86, 13.916], ["Rh", 0.0, 3.689, 9.55], ["Rh", 1.345, 10.635, 9.539], ["Rh", 1.345, 2.915, 13.93], ["Rh", 1.345, 5.992, 16.106], ["Rh", 1.345, 7.557, 7.362], ["Rh", 0.0, 11.404, 11.728], ["Rh", 0.0, 2.148, 11.74], ["Rh", 0.0, 8.312, 16.101], ["Rh", 0.0, 5.238, 7.37], ["Rh", 0.0, 3.671, 16.122], ["Rh", 0.0, 9.876, 7.346], ["Rh", 1.345, 10.621, 16.086], ["Rh", 1.345, 12.16, 13.912], ["Rh", 1.345, 1.388, 9.558], ["Rh", 1.345, 2.925, 7.385], ["Rh", 0.0, 12.932, 9.561], ["Rh", 0.0, 0.618, 13.907], ["Rh", 0.0, 6.779, 18.264], ["Rh", 0.0, 6.767, 5.205], ["Rh", 1.345, 13.705, 11.74], ["Rh", 1.345, -0.153, 11.73], ["Rh", 1.345, 9.09, 18.269], ["Rh", 1.345, 12.186, 7.376], ["Rh", 1.345, 1.362, 16.092], ["Rh", 1.345, 4.467, 5.205], ["Rh", 1.345, 4.471, 18.288], ["Rh", 1.345, 9.08, 5.18], ["Rh", 0.0, 12.895, 16.063], ["Rh", 0.0, 0.648, 7.407], ["Rh", 0.0, 11.365, 18.198], ["Rh", 0.0, 14.398, 13.906], ["Rh", 0.0, 2.194, 18.215], ["Rh", 0.0, 11.356, 5.256], ["Rh", 0.0, -0.85, 9.561], ["Rh", 0.0, 2.197, 5.273]], "their_moments_muB": [-0.01, -0.01, -0.01, 0.02, -0.02, -0.01, 0.01, 0.0, 0.0, -0.01, -0.06, -0.01, -0.02, -0.29, 0.22, 0.29, -0.27, -0.49, 0.47, 0.27, -0.24, 0.35, -0.06, -0.13, 0.02, 0.12, -0.13, -0.59, 0.54, 0.6, 0.56, -0.59, -0.46, -0.56, 0.56, 0.04, 0.36, 0.56, -0.54, -0.76, 0.76, 0.61, -0.23]}, "notes_on_the_results": {"doubts": ["It has moments in r²SCAN, unlike the bulk in these runs. r²SCAN tends to overestimate a metal's moments, so they may be too large or spurious.", "The methods differ by over half on the largest moment, which is part of their spread."]}, "run_times": ["r²SCAN relaxation of a bulk crystal, in VASP, 2 runs (1 atoms): 15 to 30 s each on 16 vCPUs (AMD EPYC).", "r²SCAN bands of a bulk crystal, in VASP (1 atoms): 231 s on 16 vCPUs (Intel Xeon).", "PBEsol relaxation of a bulk crystal, in VASP, 2 runs (1 atoms): 5 to 12 s each on 16 vCPUs (AMD EPYC).", "PBEsol bands of a bulk crystal, in VASP (1 atoms): 99 s on 16 vCPUs (AMD EPYC).", "RPBE relaxation of a bulk crystal, in VASP, 2 runs (1 atoms): 14 to 16 s each on 16 vCPUs (AMD EPYC).", "RPBE bands of a bulk crystal, in VASP (1 atoms): 103 s on 16 vCPUs (AMD EPYC).", "PBEsol relaxation of a wire, in VASP, 2 runs (43 atoms): 2,886 to 3,493 s each on 32 vCPUs (AMD EPYC, Intel Xeon).", "r²SCAN relaxation of a wire, in VASP, 2 runs (43 atoms): 7,754 to 15,852 s each on 32 vCPUs (AMD EPYC, Intel Xeon).", "r²SCAN single point of a wire, in VASP, 3 runs (43 atoms): 5,971 to 15,205 s each on 32 vCPUs (AMD EPYC, Intel Xeon).", "r²SCAN bands of a wire, in VASP (43 atoms): 27,824 s on 32 vCPUs (AMD EPYC).", "r²SCAN single point of a bulk crystal, in VASP (1 atoms): 83 s on 16 vCPUs (AMD EPYC).", "PBEsol bands of a wire, in VASP (43 atoms): 17,586 s on 32 vCPUs (Intel Xeon).", "PBEsol single point of a wire, in VASP (43 atoms): 3,143 s on 32 vCPUs (AMD EPYC).", "PBEsol single point of a bulk crystal, in VASP (1 atoms): 50 s on 16 vCPUs (Intel Xeon).", "RPBE bands of a wire, in VASP (43 atoms): 14,670 s on 32 vCPUs (Intel Xeon).", "RPBE single point of a wire, in VASP (43 atoms): 4,806 s on 32 vCPUs (AMD EPYC).", "RPBE single point of a bulk crystal, in VASP (1 atoms): 14 s on 16 vCPUs (AMD EPYC)."]}